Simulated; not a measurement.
{"formula": "Cs2TlFeF6", "space_group": "Fm-3m", "property": "lattice thermal conductivity", "of": {"temperature_K": 300}, "method": {"name": "the phonons' Boltzmann equation with three-phonon, four-phonon and isotope scattering but none by spins, and wave-like tunnelling between branches, on forces from r²SCAN+U", "program": "The DFT code, phono3py 4.13 and FourPhonon 1.3, with our own scripts for the force constants", "known_error": "In our tests near 300 K, some in PBEsol, crystals that were too anharmonic for this method or had imaginary modes came out at 0.3 to 4 times the measured value."}, "notes": ["The crystal is taken as perfectly ordered, and any mixing of its elements on one kind of site, as in a solid solution, would usually lower the conductivity, and greatly if their masses differ widely.", "Wavevectors q are in the reciprocal axes of the conventional cell.", "The vibrations are calculated without spin–orbit coupling, which can shift them with such heavy atoms.", "The remaining notes are on the crystal's structure and ground state.", "In our tests on five chlorides and bromides, the gap in r²SCAN with a U was up to 1.5 eV too narrow. We have tested no fluoride, whose gap may be several eV too narrow.", "r²SCAN+U can choose the wrong magnetic order, or give one to a crystal that really has none."], "caution": "Some of these results are doubtful; see the notes after them.", "structure": {"cell": {"a": 9.226}, "sites": [["Cs", "8c", 0.25, 0.25, 0.25], ["Tl", "4a", 0, 0, 0], ["Fe", "4b", 0.5, 0.5, 0.5], ["F", "24e", 0.2889, 0, 0]], "relaxed_in": "r²SCAN+U (U = 2.5 eV on Fe)", "starting_structure": "a calculated one from the Materials Project"}, "values": {"conductivity_W_per_m_K": null}, "ground_state": {"method": "r²SCAN+U", "program": "dft", "energy_above_hull_meV_per_atom": 0, "magnetic_order": "antiferromagnetic"}, "notes_on_the_results": {"notes": ["The conductivity isn't settled, since at 300 K the calculated widths of its phonons are on average 58.9% of their frequencies, counting none as over 100%, and we trust this perturbation theory only up to 8%. Without four-phonon scattering, whose calculated rates are unsure once they are so high, the mean width would be 10.4%. The fitted force constants give no imaginary phonon.", "The solution itself came to 0.44 W/(m K), as a mean over directions. That and the figures below may be far off, and count as no values. In our tests, crystals that were too anharmonic mostly came out at 0.4 to 0.9 times their measured conductivities, but CuI at 4 times. The force constants were fitted to the forces in 26 randomly displaced supercells, with Born charges found by perturbation theory with PBEsol+U, on the crystal as relaxed in that, with a U of 3.5 eV on Fe.", "The forces are those of the antiferromagnetic state that was calculated, at 0 K. Its spins then have less symmetry than the crystal, so the fit averages the force constants over their domains, and misses the harmonic forces by 0.9%. Heat that the spins carry is left out, and so is their scattering of phonons. That scattering would lower the lattice's part, above all where the spins are disordered. In our test at 300 K, MnF₂, MnO and MnTe, and NiO and Fe₂O₃ with a U, came out at 0.7 to 1.4 times their measured conductivities, but Cr₂O₃ at 3.4 times.", "The heat capacity is 1.93 MJ/(m³ K). In displacements as large as classical thermal motion's, the cubic forces are 27% of the harmonic ones. The strongest bonds set that figure, which says little of a loosely held atom. Over all the modes, most of which carry little heat, the phonons' widths are on average 58.9% of their frequencies, and would be 10.4% without four-phonon scattering. Four-phonon collisions make 57% of the scattering of those that carry the heat.", "Half of the heat is carried by phonons below 103 cm⁻¹, and nine tenths below 461, in a spectrum that reaches 509 and whose widest gap runs from 143 to 219. Half is carried by free paths of over 0.38 nm, in modes that hold 5.4% of the heat capacity. Half is carried by phonons that are faster than 1.6 km/s, and half by those that live longer than 0.31 ps. These medians follow whichever modes still carry the heat, so more scattering can raise them.", "By frequency, in steps of 50 cm⁻¹ from zero, the shares of the heat are 25, 23, 13, 0, 4, 11, 3, 9, 1 and 11%. By branch, counted from the lowest at each wavevector, the first 6 carry 14, 9, 1, 0, 0 and 1%, and the other 24 together 75%.", "These are the 8 modes with the largest shares of the heat on this mesh of 729 wavevectors, each with its number of equivalent wavevectors, its frequency, speed and lifetime, and their joint share: branch 2 at q = (1/9, 1/9, 1/9), ×8, 13 cm⁻¹, 1.9 km/s, 3.0 ps, 5.3%; branch 1 at q = (1/9, 1/9, 1/9), ×8, 13 cm⁻¹, 1.9 km/s, 3.0 ps, 5.3%; branch 12 at q = (5/9, 1/3, 1/9), ×48, 71 cm⁻¹, 1.5 km/s, 0.58 ps, 2.4%; branch 15 at q = (5/9, 1/3, 1/9), ×48, 113 cm⁻¹, 2.2 km/s, 0.25 ps, 2.2%; branch 1 at q = (1/3, 1/9, 1/9), ×24, 21 cm⁻¹, 1.6 km/s, 0.77 ps, 2.1%; branch 1 at q = (2/9, 2/9, 0), ×12, 16 cm⁻¹, 1.4 km/s, 1.7 ps, 1.9%; branch 29 at q = (7/9, 1/3, 1/9), ×48, 474 cm⁻¹, 3.3 km/s, 0.13 ps, 1.8%; branch 15 at q = (5/9, 1/9, 1/9), ×24, 112 cm⁻¹, 2.5 km/s, 0.29 ps, 1.8%. The modes nearest Γ also stand for the longer waves that the mesh misses, so their shares, and those of the lowest frequencies, depend on the mesh. The four-phonon rates are sampled at random, so the lifetime and share of a mode that is scattered mostly that way can be far off.", "It would be 103% higher without four-phonon scattering, the same with one isotope of each element, and the same by relaxation times. Tunnelling between modes gives 82% of it, or 0.36 W/(m K), which is left out of the shares of the heat above. In grains of 100 nm, whose walls scatter every phonon, it is 0.44 W/(m K), or 100% as much. That includes 0.36 W/(m K) of tunnelling, which was calculated again with the walls' scattering added to the modes' widths. Of the heat in those grains, tunnelling aside, half is carried below 103 cm⁻¹ and nine tenths below 462, and the lowest three branches carry 23%. Tunnelling isn't calculated again for the mean values without four-phonon scattering and with one isotope of each element, but is held at 0.36 W/(m K).", "By the fitted force constants, the lowest optical mode at Γ is 30 cm⁻¹, with 100% of its kinetic energy on F; and the lowest mode of the waves that double the cell, at L, is 35 cm⁻¹, with 57% of its kinetic energy on F, 27% on Cs and 16% on Tl. Under 40 cm⁻¹ the fit can be off by tens of cm⁻¹, and can hide a weak instability. A mode can be low because its atoms are heavy, so these shares needn't show which atom is held most loosely.", "At 300 K its phonons are strongly damped. Heat then also shifts their frequencies, which is left out, and can change the value by a third or more.", "A separate calculation of its harmonic spectrum, by frozen waves, found no imaginary mode at its own wavevectors."]}, "run_times": {"this_property": ["Drawing of randomly displaced supercells: 1 s on 4 vCPUs (Intel Xeon).", "r²SCAN+U single point, 30 runs (spin-polarised): from 15 s (60 atoms, 4 k-points) to 42 s (100 atoms, 4 k-points) on 16 vCPUs (AMD EPYC), summing to 13 min.", "PBEsol+U single point, 2 runs (20 atoms, spin-polarised): 12 s (36 k-points) and 17 s (108 k-points) on 4 vCPUs (AMD EPYC).", "PBEsol+U relaxation (20 atoms, 36 k-points, spin-polarised, 5 steps): 10 s on 16 vCPUs (AMD EPYC).", "PBEsol+U single point with band energies, 2 runs (20 atoms, 108 k-points, spin-polarised): 13 s (bands at 21 k-points) and 15 s (bands at 40 k-points) on 16 vCPUs (AMD EPYC).", "PBEsol+U DFPT permittivity and Born charges with their ground state (20 atoms, 49 k-points, further k-points of its own for the field's response, spin-polarised): 30 s on 16 vCPUs (AMD EPYC).", "phono3py and FourPhonon, phonon Boltzmann transport with three-phonon scattering and randomly sampled four-phonon processes, after a fit of force constants to given forces (10 atoms, 729 three-phonon q-points): 48 s on 16 vCPUs (Intel Xeon).", "Together these used 4.0 vCPU-hours."]}}